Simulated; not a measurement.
{"formula": "PdS", "space_group": "P4_2/m", "property": "an error bar on a formation energy", "method": {"name": "BEEF-vdW's ensemble, starting from the crystal as relaxed in r²SCAN", "program": "VASP 6.6.1", "settings": {"compare": "elements"}, "run_in": "BEEF-vdW", "as_run": ["Energies in BEEF-vdW, by VASP. Each spread is one standard deviation over its ensemble of functionals, with the structures and densities held.", "The crystal was relaxed again in BEEF-vdW, without spin, as its ground state had no moments, and its volume grew by 4.3%."], "by_quantity": ["formation energy: BEEF-vdW, with its ensemble's spread"], "in_general": "The crystal, its elements and competing phases are relaxed in BEEF-vdW, which has an ensemble of variants (Wellendorff et al., 2012). All variants are GGAs with the same dispersion, so their spread misses shared errors. Of our 124 nonmagnetic compounds, 65% had a measured enthalpy within one spread. BEEF-vdW's formation enthalpies averaged 0.18 eV per atom too shallow for insulators, 0.12 for carbides, nitrides and borides, and about right for intermetallics. VASP gives the energies, their parts, forces and stresses, and ASE makes the ensemble's members from the parts. Our own scripts step the structures to their minima, take differences between phases, and work out the members' spread and shares."}, "notes": ["Energies in BEEF-vdW, by VASP. Each spread is one standard deviation over its ensemble of functionals, with the structures and densities held.", "It wasn't set against any competing phase."], "values": {"formation_energy_in_BEEF-vdW_in_eV_per_atom": -0.336, "spread_of_the_formation_energy_over_BEEF-vdW's_ensemble_in_eV_per_atom": 0.084}, "structure": {"cell": {"a": 6.474, "c": 6.636}, "sites": [["Pd", "2c", 0, 0.5, 0], ["Pd", "2e", 0, 0, 0.25], ["Pd", "4j", 0.4681, 0.2573, 0], ["S", "8k", 0.193, 0.3079, 0.2287]], "relaxed_in": "r²SCAN", "starting_structure": "a measured one from the Crystallography Open Database"}, "notes_on_the_results": {"notes": ["The crystal was relaxed again in BEEF-vdW, without spin, as its ground state had no moments, and its volume grew by 4.3%.", "Formation energy: −0.336 eV per atom, with a spread of 0.084, from fcc Pd (space group Fm-3m, ferromagnetic in BEEF-vdW, unlike the real metal) and orthorhombic S₈ (space group Fddd)."], "on_the_method": {"uncertainty_of_the_calculation": {"formation energy": "0.08 eV per atom"}}}, "run_times": {"this_calculation": ["VASP, BEEF-vdW single point, 2 runs (16 atoms): 42 s (3×3×3 k-mesh, light settings) and 2.4 min (144 k-points) on 32 vCPUs (AMD EPYC).", "The learned potential PET-OMat, finite-difference Hessian to precondition DFT's relaxation (16 atoms): 10 s on 4 vCPUs (Intel Xeon).", "VASP, BEEF-vdW relaxation (16 atoms, 96 k-points, 4 steps): 3.4 min on 32 vCPUs (Intel Xeon).", "VASP, BEEF-vdW single point with its error ensemble, 2 runs: 2.4 min (16 atoms, 144 k-points) and 2.8 min (32 atoms, 32 k-points) on 32 vCPUs (AMD EPYC).", "VASP, BEEF-vdW single point with its error ensemble (1 atom, 19×19×19 k-mesh, spin-polarised): 48 s on 16 vCPUs (AMD EPYC).", "Together these used 6.4 vCPU-hours."]}}